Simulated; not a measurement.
{"series": "Loss of a proton from M(V) with 1 × citrate, at a net charge of 0", "what_changes": "the element M", "about": "These values are gathered from the members' own records, and the series may have further members that aren't given here. A pair of members is compared in the methods that have both. The methods disagree on it if two put it in opposite orders, each by more than any stated margin, and it's otherwise too close to tell if one is within that margin. Signs are counted likewise. A percentage is null where the mean size is within the margin. Agreement between methods doesn't show that they're right.", "quantities": [{"quantity": "pKa, with 12 outer waters", "methods_and_checks": ["Single points in def2-TZVPD and SMD water, with any CCSD(T) in a local approximation (DLPNO) and near its basis limit, on B3LYP-D4's structures and vibrations of the lowest forms that a learned potential proposed, at 25 °C. Any CCSD(T) has ωB97M-V's outer waters. All methods share their arrangements, which scatter by about 6 kJ/mol a solute, so small differences between members may be chance. Against 183 pKa values of complexes and oxoacids that were measured, or follow from measured constants, ωB97M-V's values with 12 outer waters were 1.6 powers of ten off on average (26% of their mean size), with a mean error of −0.3. The other methods' average misses were: PBE0-D3(BJ) 2.2, r²SCAN-D4 2.6, CCSD(T) 2.1 (on 81). Between like-charged cases that differ only in the ion or the ligand, the 1548 changes were off by 55% of their measured mean size, and 90% of the 1221 of a power of ten or more had the right sign. Within one oxidation state, the 563 changes were off by 80% of their measured mean size, and 85% of the 362 of a power of ten or more had the right sign. The check of ωB97M-V, whose marks were 2 powers of ten, 50% and 85%, was missed. "], "members": [{"member": "Nb", "note": "[Nb(C₆H₆O₇)(OH)₃] ⇌ [Nb(C₆H₅O₇)(OH)₃]⁻ + H⁺.", "ωB97M-V": -0.5, "PBE0-D3(BJ)": -0.1, "r²SCAN-D4": -0.3}, {"member": "Ta", "note": "[Ta(C₆H₆O₇)(OH)₃(H₂O)] ⇌ [Ta(C₆H₅O₇)(OH)₃]⁻ + H₂O + H⁺.", "ωB97M-V": -1.9, "PBE0-D3(BJ)": -4.0, "r²SCAN-D4": -3.4}], "agreement": {"margin": 0.5, "all methods": {"on_each_member's_sign": {"agree": 1, "disagree": 0, "too_close_to_tell": 1}, "on_each_pair's_order": {"agree": 1, "disagree": 0}}, "PBE0-D3(BJ) against ωB97M-V": {"on_each_member's_sign": {"agree": 1, "disagree": 0, "too_close_to_tell": 1}, "on_each_pair's_order": {"agree": 1, "disagree": 0}, "mean_difference": -0.85, "mean_absolute_difference_as_percent_of_the_mean_size": 104.2, "mean_absolute_difference_in_changes_between_members_as_percent_of_their_mean_size": 178.6}, "r²SCAN-D4 against ωB97M-V": {"on_each_member's_sign": {"agree": 1, "disagree": 0, "too_close_to_tell": 1}, "on_each_pair's_order": {"agree": 1, "disagree": 0}, "mean_difference": -0.65, "mean_absolute_difference_as_percent_of_the_mean_size": 70.8, "mean_absolute_difference_in_changes_between_members_as_percent_of_their_mean_size": 121.4}}}, {"quantity": "pKa, with no outer waters", "methods_and_checks": ["Single points in def2-TZVPD and SMD water, with any CCSD(T) in a local approximation (DLPNO) and near its basis limit, on B3LYP-D4's structures and vibrations of the lowest forms that a learned potential proposed, at 25 °C. Each species' form was chosen by ωB97M-V, allowing for outer waters, and so needn't be its lowest without them, or in another method. Against 184 pKa values of complexes and oxoacids that were measured, or follow from measured constants, ωB97M-V's values with no outer waters were 3.7 powers of ten off on average (61% of their mean size), with a mean error of −1.6. The other methods' average misses were: PBE0-D3(BJ) 3.7, r²SCAN-D4 3.6, LC-ωPBE-D3(BJ) 3.8, CCSD(T) 4.3 (on 98). Between like-charged cases that differ only in the ion or the ligand, the 1583 changes were off by 91% of their measured mean size, and 87% of the 1256 of a power of ten or more had the right sign. Within one oxidation state, the 564 changes were off by 118% of their measured mean size, and 85% of the 363 of a power of ten or more had the right sign. The check of ωB97M-V, whose marks were 2 powers of ten, 50% and 85%, was missed. "], "members": [{"member": "Nb", "note": "[Nb(C₆H₆O₇)(OH)₃] ⇌ [Nb(C₆H₅O₇)(OH)₃]⁻ + H⁺.", "ωB97M-V": -2.5, "PBE0-D3(BJ)": -0.3, "r²SCAN-D4": -1.6, "LC-ωPBE-D3(BJ)": 0.0}, {"member": "Ta", "note": "[Ta(C₆H₆O₇)(OH)₃(H₂O)] ⇌ [Ta(C₆H₅O₇)(OH)₃]⁻ + H₂O + H⁺.", "ωB97M-V": -3.3, "PBE0-D3(BJ)": -1.1, "r²SCAN-D4": -1.8, "LC-ωPBE-D3(BJ)": -1.3}], "agreement": {"margin": 0.5, "all methods": {"on_each_member's_sign": {"agree": 1, "disagree": 0, "too_close_to_tell": 1}, "on_each_pair's_order": {"agree": 0, "disagree": 0, "too_close_to_tell": 1}}, "PBE0-D3(BJ) against ωB97M-V": {"on_each_member's_sign": {"agree": 1, "disagree": 0, "too_close_to_tell": 1}, "on_each_pair's_order": {"agree": 1, "disagree": 0}, "mean_difference": 2.2, "mean_absolute_difference_as_percent_of_the_mean_size": 75.9, "mean_absolute_difference_in_changes_between_members_as_percent_of_their_mean_size": 0.0}, "r²SCAN-D4 against ωB97M-V": {"on_each_member's_sign": {"agree": 2, "disagree": 0}, "on_each_pair's_order": {"agree": 0, "disagree": 0, "too_close_to_tell": 1}, "mean_difference": 1.2, "mean_absolute_difference_as_percent_of_the_mean_size": 41.4, "mean_absolute_difference_in_changes_between_members_as_percent_of_their_mean_size": 75.0}, "LC-ωPBE-D3(BJ) against ωB97M-V": {"on_each_member's_sign": {"agree": 1, "disagree": 0, "too_close_to_tell": 1}, "on_each_pair's_order": {"agree": 1, "disagree": 0}, "mean_difference": 2.25, "mean_absolute_difference_as_percent_of_the_mean_size": 77.6, "mean_absolute_difference_in_changes_between_members_as_percent_of_their_mean_size": 62.5}}}]}